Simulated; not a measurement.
{"formula": "CuPdRhS4", "space_group": "Imma", "property": "band gap", "method": {"name": "HSE06, without phonons or spin–orbit coupling, but for the values that name the coupling", "program": "dft", "known_error": "In our tests on 13 compounds of Ru, Rh or Os without moments, to which it gave under 2.3 eV, HSE06's gap was always wider than the measured one, by 0.35 eV on average."}, "notes": ["The change that spin–orbit coupling makes to the gap is from HSE06 made self-consistent with it.", "Coordinates of k are in the reciprocal axes of the conventional cell."], "structure": {"cell": {"a": 6.974, "b": 7.003, "c": 9.859}, "sites": [["Cu", "4e", 0, 0.25, 0.6275], ["Pd", "4a", 0, 0, 0], ["Rh", "4c", 0.25, 0.25, 0.25], ["S", "8h", 0, 0.0212, 0.2428], ["S", "8i", 0.2347, 0.25, 0.01]], "relaxed_in": "r²SCAN", "starting_structure": "a calculated one from the Alexandria database"}, "values": {"band_gap_eV": 0.52, "gap_type": "indirect", "valence_top_at": "Γ", "conduction_bottom_at": "zone-boundary point k = (0, 0, 1)", "least_direct_gap_eV": 0.72, "least_direct_gap_at": "zone-boundary point k = (0, 0, 1)", "band_gap_with_spin_orbit_eV": 0.5, "least_direct_gap_with_spin_orbit_eV": 0.72}, "ground_state": {"method": "r²SCAN", "program": "dft", "energy_above_hull_meV_per_atom": 0, "band_gap_eV": 0.08, "magnetic_order": "none"}, "run_times": {"this_property": ["HSE06 single point with band energies, 4 runs (14 atoms): from 22 s (45 k-points, bands at 4 k-points) to 36 s (4×4×4 k-mesh, bands at 4 k-points) on 16 vCPUs (AMD EPYC), summing to 2.0 min.", "HSE06 single point, 2 runs (14 atoms): 15 s (45 k-points) and 22 s (4×4×4 k-mesh) on 16 vCPUs (AMD EPYC).", "r²SCAN+SOC single point with band energies (14 atoms, 48 k-points, with a search for the band edges over many further k-points): 20 s on 16 vCPUs (AMD EPYC).", "HSE06+SOC single point with band energies, 2 runs (14 atoms, 45 k-points): 87 s (bands at 1 k-point) and 2.6 min (bands at 4 k-points) on 32 vCPUs (AMD EPYC).", "Together these used 3.0 vCPU-hours."]}}